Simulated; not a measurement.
{"formula": "CsV2OS2", "space_group": "P4/mmm", "property": "Bader charges", "method": {"name": "r²SCAN, with Bader's analysis of the density", "program": "our DFT code", "known_error": "In our tests on over 100 crystals, our DFT code's and VASP's mean charges of an element differed by 0.01 e in the median, and by about 0.3 e at most, in perchlorates, where our DFT code's match a calculation with all the electrons."}, "notes": ["A Bader charge is not an oxidation state: in a salt it's usually smaller, and in an alloy it also counts how the atoms share the space.", "Our own script averages the atoms' charges, and gives any maximum of the density on a bond between two like atoms of a non-metal or metalloid to those atoms.", "Electrons between the atoms, as in an electride, count as an atom's unless the density has a maximum there.", "The remaining notes are on the crystal's structure and ground state.", "Without a U, r²SCAN can turn an insulating sulfide or selenide with moments into a metal, as r²SCAN did GaV₄S₈ in our tests, though most such metals had no gap in HSE06 either.", "r²SCAN can give a metal moments that are too large, or that the real one lacks, and can choose the wrong order.", "r²SCAN's large moments on V made several metals' volumes over 5% too large in our tests."], "structure": {"cell": {"a": 3.968, "c": 7.579}, "sites": [["Cs", "1a", 0, 0, 0], ["V", "2e", 0, 0.5, 0.5], ["O", "1b", 0, 0, 0.5], ["S", "2h", 0.5, 0.5, 0.2911]], "relaxed_in": "r²SCAN", "starting_structure": "a calculated one from the Materials Project"}, "values": {"mean_charges_e": {"Cs": 0.81, "V": 1.5, "O": -1.32, "S": -1.25}, "mean_basin_volumes_Å3": {"Cs": 33.3, "V": 9.7, "O": 12.1, "S": 27.2}}, "ground_state": {"method": "r²SCAN", "program": "our DFT code", "energy_above_hull_meV_per_atom": 0, "magnetic_order": "antiferromagnetic"}, "run_times": {"this_property": ["Our DFT code, r²SCAN single point with Bader charges (12 atoms, 392 k-points, spin-polarised): 20 s on 16 vCPUs (AMD EPYC)."]}}